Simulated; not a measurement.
{"formula": "TiVAu", "space_group": "P4/nmm", "property": "altermagnetism and spin splitting", "method": {"name": "r²SCAN", "program": "dft", "known_error": "Its classing of a given order agreed with a second analysis for all 137 antiferromagnets in our tests, so it is as sure as the calculated order and structure."}, "notes": ["In the calculated order, spins are opposed in all of the V–V pairs at 2.66 Å and in none at 3.31 Å. The real crystal's pattern can be another.", "The values leave out spin–orbit coupling.", "The remaining notes are on the crystal's structure and ground state.", "r²SCAN can give a metal moments that are too large, or that the real one lacks, and can choose the wrong order.", "r²SCAN's large moments on V made several metals' volumes over 5% too large in our tests."], "structure": {"origin_choice": 2, "cell": {"a": 3.314, "c": 8.826}, "sites": [["Ti", "2c", 0.25, 0.25, 0.2453], ["V", "2c", 0.25, 0.25, 0.9293], ["Au", "2c", 0.25, 0.25, 0.5967]], "relaxed_in": "r²SCAN", "starting_structure": "a calculated one from the Alexandria database"}, "values": {"is_altermagnet": false, "largest_spin_moment_within_a_sphere_μB": 1.69}, "ground_state": {"method": "r²SCAN", "program": "dft", "energy_above_hull_meV_per_atom": 34, "magnetic_order": "antiferromagnetic"}, "notes_on_the_results": {"notes": ["It isn't an altermagnet, since an inversion takes one spin's atoms to the other's, which makes the two spins' bands the same at every k-point. None of the orders that were searched is one."]}}